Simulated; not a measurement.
{"formula": "Li3Bi2NpSe6", "space_group": "C2/m", "property": "effective masses", "method": {"name": "r²SCAN without spin–orbit coupling or phonons, as the bare bands' conductivity masses, averaged over each edge's carriers at 300 K", "program": "The DFT code and BoltzTraP2 26.3.1"}, "notes": ["A carrier's mass is the harmonic mean over directions.", "The distance to the next band is the least at one k-point, among the states within 0.1 eV of the edge.", "The masses are averaged over magnetic domains.", "The moments are held in their order, which a real crystal may have lost at 300 K. Another order, even of nearly the same energy, can halve or double a heavy mass.", "Values are capped at 50 mₑ. A heavier mass is only rough, and the interpolation's noise can make it far too light.", "In reality an actinide's 5f bands are much changed by spin–orbit coupling and by correlation, which are left out, so the figures for any edge that is made of them are only a rough guide.", "The remaining notes are on the crystal's structure and ground state.", "A partly filled 5f shell has several states in r²SCAN, and a calculation can end in one that is up to 0.1 eV per atom above the lowest, with another gap and another ranking of the magnetic orders.", "The ground state's moments on neptunium are the spins alone, without the orbital moments that spin–orbit coupling brings. The real moments on neptunium, and their order, may be quite different, or they may vanish.", "r²SCAN puts the filled 5f levels of neptunium too high and the empty ones too low, so the real gap may be much wider than r²SCAN's.", "The ground state's band edges weren't searched for again with spin–orbit coupling, so its gap with that may be too wide. The ground state's two gaps alone don't show whether spin–orbit coupling has inverted the bands.", "With spin–orbit coupling a gap in r²SCAN is usually too narrow, unless the bands are inverted, so it needn't be nearer the real one than the gap without.", "r²SCAN can choose the wrong magnetic order, or give one to a crystal that really has none."], "caution": "Some of these results are doubtful; see the notes after them.", "structure": {"cell": {"a": 7.16, "b": 12.438, "c": 7.01, "beta": 109.56}, "sites": [["Li", "2a", 0, 0, 0], ["Li", "4g", 0, 0.3192, 0], ["Bi", "4h", 0, 0.1652, 0.5], ["Np", "2d", 0, 0.5, 0.5], ["Se", "4i", 0.2513, 0, 0.762], ["Se", "8j", 0.2477, 0.1666, 0.2391]], "relaxed_in": "r²SCAN", "starting_structure": "a calculated one from the Alexandria database"}, "values": {"electron_mass_mₑ": 0.71, "electron_masses_by_direction_mₑ": {"at 3° from a": 0.47, "along b": 0.51, "at 3° from the normal to the ab plane": 5.1}, "electron_density_of_states_mass_mₑ": 1.3, "effective_density_of_conduction_states_at_300_K_per_cm3": 3.8e+19, "distance_to_the_next_conduction_band_of_its_spin_eV": 0.04, "hole_mass_mₑ": 18, "hole_masses_by_direction_mₑ": {"at 16° from the normal to the ab plane": 12, "along b": 14, "at 16° from a": "over 50"}, "hole_density_of_states_mass_mₑ": 11, "effective_density_of_valence_states_at_300_K_per_cm3": 8.6e+20, "distance_to_the_next_valence_band_of_its_spin_eV": 0.09}, "ground_state": {"method": "r²SCAN", "program": "dft", "energy_above_hull_meV_per_atom": 4, "magnetic_order": "antiferromagnetic", "kind_of_order_is_decided_in_this_method": false}, "notes_on_the_results": {"notes": ["Spin–orbit coupling, which is left out, takes much of r²SCAN's gap, so the real masses may be far from these, and even several times lighter.", "Holes: 11.8 mₑ at 16° from the normal to the ab plane, 13.9 along b and 85 at 16° from a, with a harmonic mean of 17.8. Their density-of-states mass, with all bands and valleys, is 10.6 mₑ. At the edge's own wavevector, the next band of its spin lies 0.15 eV lower. Among the states within 0.1 eV of the edge, that vertical distance falls to about 0.09 eV.", "The magnetic cell is twice as large as the crystal's primitive cell. That folds the bands, so the next band can be the same one, brought from another wavevector.", "The remaining notes are on the crystal's structure and ground state.", "Its orders lie further apart than couplings of spins could put them, mostly by their fillings of the 5f orbitals, so the order is in doubt."], "on_the_method": {"known_error": "We have no test on magnets or on bands as narrow as its holes', whose masses depend strongly on the functional, and whose real carriers often hop as small polarons."}}, "run_times": {"this_property": ["r²SCAN single point with band energies, 6 runs (24 atoms, 80 k-points, spin-polarised): from 5.0 min (bands at 55 k-points) to 18 min (bands at 279 k-points) on 16 vCPUs, summing to 80 min.", "BoltzTraP2, band interpolation and Boltzmann transport (24 atoms, 16 bands, 565 irreducible k-points): 7 s on 4 vCPUs (Intel Xeon).", "Together these used 21 vCPU-hours."]}}